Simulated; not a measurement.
{"formula": "InAs3O9", "space_group": "Cc", "property": "effective masses", "method": {"name": "r²SCAN without spin–orbit coupling or phonons, as the bare bands' conductivity masses, averaged over each edge's carriers at 300 K", "program": "The DFT code and BoltzTraP2 26.3.1", "known_error": "We have no test on bands as narrow as its holes', whose masses depend strongly on the functional, and whose real carriers often hop as small polarons, while in our tests the electrons' masses of 12 semiconductors were 8% off HSE06's."}, "notes": ["A carrier's mass is the harmonic mean over directions.", "The distance to the next band is the least at one k-point, among the states within 0.1 eV of the edge.", "The remaining notes are on the crystal's structure and ground state.", "The gap in r²SCAN is typically 20 to 30% too narrow, by our tests."], "structure": {"cell": {"a": 14.085, "b": 6.863, "c": 10.037, "beta": 128.02}, "sites": [["In", "4a", 0, 0.2338, 0], ["As", "4a", 0.1374, 0.4209, 0.8239], ["As", "4a", 0.2591, 0.0596, 0.7786], ["As", "4a", 0.3616, 0.393, 0.6772], ["O", "4a", 0.0302, 0.3335, 0.8267], ["O", "4a", 0.0985, 0.4853, 0.1458], ["O", "4a", 0.1301, -0.0002, 0.0969], ["O", "4a", 0.2202, 0.4024, 0.4793], ["O", "4a", 0.2457, 0.2408, 0.8896], ["O", "4a", 0.3417, 0.1062, 0.423], ["O", "4a", 0.3522, 0.161, 0.7378], ["O", "4a", 0.3628, 0.4449, 0.2987], ["O", "4a", 0.4773, 0.3903, 0.6751]], "relaxed_in": "r²SCAN", "starting_structure": "a calculated one from the Alexandria database"}, "values": {"electron_mass_mₑ": 0.48, "electron_masses_by_direction_mₑ": {"along b": 0.47, "at 14° from a": 0.48, "at 14° from the normal to the ab plane": 0.51}, "electron_density_of_states_mass_mₑ": 0.48, "effective_density_of_conduction_states_at_300_K_per_cm3": 8.3e+18, "conduction_bottom_at": "Γ", "distance_to_the_next_conduction_band_eV": 1.73, "hole_mass_mₑ": 4.2, "hole_masses_by_direction_mₑ": {"at 18° from a": 2.2, "along b": 7.0, "at 18° from the normal to the ab plane": 8.4}, "hole_density_of_states_mass_mₑ": 4.0, "effective_density_of_valence_states_at_300_K_per_cm3": 2e+20, "valence_top_at": "Γ", "distance_to_the_next_valence_band_eV": 0.04}, "ground_state": {"method": "r²SCAN", "program": "dft", "energy_above_hull_meV_per_atom": 22, "magnetic_order": "none"}, "run_times": {"this_property": ["r²SCAN single point with band energies, 5 runs (26 atoms, 30 k-points): from 21 s (bands at 46 k-points) to 89 s (bands at 211 k-points) on 16 vCPUs (AMD EPYC), summing to 5.4 min.", "BoltzTraP2, band interpolation and Boltzmann transport (26 atoms, 7 bands, 414 irreducible k-points): 5 s on 4 vCPUs (Intel Xeon).", "Together these used 87 vCPU-minutes."]}}